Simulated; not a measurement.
{"formula": "RbCuZrS3", "space_group": "Cmcm", "property": "relaxed structure and ground state", "method": {"name": "B3LYP", "program": "dft", "in_general": "The crystal is relaxed with density functional theory in a plane-wave PAW code, using B3LYP, a hybrid functional that was fitted to molecules, with a fifth of exact exchange, with spin. DFT starts from a learned potential's guess (PET-MAD or PET-OMat) where that lies near the starting structure, and from the starting structure too where the guess goes far. A few collinear magnetic orders are tried wherever a moment survives, and the relaxation keeps the starting symmetry unless such an order lowers it. All this is at 0 K, for perfectly ordered crystals, without zero-point energy, spin–orbit coupling, a Hubbard U or long-range dispersion forces. Here r²SCAN relaxes each crystal first and searches its magnetic orders. B3LYP then relaxes it again on a coarser k-mesh, and its energy is corrected to the usual mesh by the change that r²SCAN shows between the two. In HSE06, where we tested it, that leaves an error of about 2 meV per atom in an insulator, and up to 20 in a metal. Where both functionals give a crystal no moments and a gap of over 0.15 eV, and r²SCAN shows that the coarser mesh displaces its structure, that is corrected in the same way."}, "structure": {"cell": {"a": 3.839, "b": 15.069, "c": 9.985}, "sites": [["Rb", "4c", 0, 0.2581, 0.25], ["Cu", "4c", 0, 0.5356, 0.25], ["Zr", "4a", 0, 0, 0], ["S", "4c", 0, 0.9428, 0.25], ["S", "8f", 0, 0.3866, 0.55]], "relaxed_in": "B3LYP", "starting_structure": "a calculated one from the Alexandria database", "before_relaxation": {"space_group": "Cmcm", "cell": {"a": 3.785, "b": 14.941, "c": 9.861}, "sites": [["Rb", "4c", 0, 0.2562, 0.25], ["Cu", "4c", 0, 0.5328, 0.25], ["Zr", "4a", 0, 0, 0], ["S", "4c", 0, 0.94, 0.25], ["S", "8f", 0, 0.385, 0.5535]]}}, "values": {"volume_Å3_per_atom": 24.07, "density_g_per_cm3": 3.87, "formation_energy_eV_per_atom": -1.476, "band_gap_eV": 1.98, "least_direct_gap_eV": 1.98, "magnetic_order": "none"}, "notes_on_the_results": {"notes": ["Relaxed RbCuZrS₃: space group Cmcm, 12 atoms in the primitive cell, 24.07 Å³ per atom, 3.87 g/cm³", "Neighbours: Rb has 8 S (2 at 3.38, 4 at 3.53 and 2 at 3.57 Å). Cu has 4 S (2 at 2.32 and 2 at 2.37 Å) and 4 Zr at 3.19 Å [CuS₄ tetrahedron, angles 107 to 119°]. Zr has 6 S (4 at 2.62 and 2 at 2.64 Å) and 4 Cu at 3.19 Å [ZrS₆ octahedron, angles 86 to 94°]. S1 has 2 Cu at 2.37 Å (108° apart), 2 Zr at 2.64 Å and 2 Rb at 3.38 Å. S2 has 1 Cu at 2.32 Å, 2 Zr at 2.62 Å and 3 Rb (2 at 3.53 and 1 at 3.57 Å). The shortest Rb–Rb distance is 3.84 Å, Cu–Cu 3.84 Å, Zr–Zr 3.84 Å and Rb–Cu 3.86 Å.", "Formation energy: −1.476 eV per atom, from bcc Rb (space group Im-3m), fcc Cu (space group Fm-3m), hcp Zr (space group P6_3/mmc) and orthorhombic S₈ (space group Fddd).", "Magnetism: no moments. No lower state with moments came from a search in r²SCAN, or from a start with high spins in B3LYP.", "r²SCAN had relaxed the crystal to 22.74 Å³ per atom.", "Band gap (B3LYP): 1.98 eV, direct, at Γ. On this structure r²SCAN's gap is 0.93 eV, and direct."]}, "run_times": {"this_calculation": ["The learned potential PET-MAD, first guess at the structure, which DFT may not use (12 atoms): 14 s on 4 vCPUs (Intel Xeon).", "r²SCAN single point, 5 runs (12 atoms): from 6 s (48 k-points) to 14 s (48 k-points, spin-polarised) on 4 vCPUs, summing to 50 s.", "r²SCAN relaxation (12 atoms, 80 k-points, 5 steps): 17 s on 4 vCPUs (Intel Xeon 6975P-C).", "B3LYP single point, 3 runs (12 atoms): from 25 s (81 k-points) to 49 s (48 k-points) on 16 vCPUs, summing to 1.9 min.", "B3LYP single point, 2 runs (12 atoms, 48 k-points): 80 s and 1.7 min (spin-polarised) on 16 vCPUs.", "PBEsol+U single point (12 atoms, 10 k-points, spin-polarised): 10 s on 4 vCPUs (Intel Xeon Platinum 8259CL).", "B3LYP relaxation (12 atoms, 48 k-points, 6 steps): 60 s on 16 vCPUs (AMD EPYC).", "r²SCAN single point with band energies (12 atoms, 80 k-points, bands at 99 k-points): 7 s on 16 vCPUs (AMD EPYC).", "r²SCAN single point with band energies (12 atoms, 80 k-points, bands at 8 k-points): 8 s on 4 vCPUs (AMD EPYC).", "B3LYP single point with band energies (12 atoms, 81 k-points, bands at 2 k-points): 40 s on 16 vCPUs (AMD EPYC).", "Together these used 1.9 vCPU-hours."]}}